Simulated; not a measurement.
{"material": "amorphous HfAl₂O₅", "defect": "Cl in place of O", "method": "These results are calculated by density functional theory, in the hybrid HSE06 unless a key names another functional. The film is modelled by 6 periodic cells, with no surface, which were chosen from 8 for a low energy and a wide gap. First the learned potential PET-MAD-S 1.6 quenched them from the melt at about 70 K/ps, with springs to keep hot anions from pairing. r²SCAN then aged each by keeping whichever of over 100 local disturbances lowered it, and r²SCAN+rVV10 relaxed it to zero stress. Plain r²SCAN then relaxed its atoms once more. Each site is a random O atom of a cell. The film only relaxes about the defect, and isn't melted or annealed with it, so an impurity that was there during growth may be bonded otherwise. Our plane-wave PAW DFT code relaxed each charge at fixed volume and spin, first in r²SCAN (500 eV) from distorted starts and from the neighbouring charges' structures, and then in HSE06 (450 eV) from the best of those, at the k-point (¼, ¼, ¼), with Γ too for the band edges. Spin–orbit coupling and zero-point motion are left out. Charged cells have Kumagai and Oba's correction, and vertical levels that of Gake et al., both in our own code, with the film's dielectric constants from perturbation theory in r²SCAN, at Γ in one to three of its cells.", "known_error": "In our tests, mostly on vacancies, H and main-group guests in oxides and nitrides, a site's thermodynamic level in HSE06 moved by 0.05 eV in VASP at the same structures (root mean square), by 0.2 in a cell four times as large, and by 0.2 with 60% more starts, which moved a mean of six sites by 0.1. Most hardly moved, and a few by 1 eV or more. Those starts moved HSE06's vertical levels by 0.4 eV, and formation energies in both HSE06 and r²SCAN by 0.2, apart from two sites in Si₃N₄. Where we compared them, HSE06's gaps of such cells lay from about 1.5 eV under measured ones (SiO₂ and AlN) to about 1 over (Nb₂O₅), so whether a level near an edge is in a real film's gap isn't settled.", "check_against_measurements": "In HSE06, eleven vertical levels in amorphous oxides were 0.9 eV from measured absorption, photoemission and detrapping energies (root mean square), which misses our bar of 0.6, though an absorption also has the attraction that these leave out. The error in a change was 1.2 eV, against 2.1 for predicting none. HSE06's thermodynamic levels in two silicate glasses failed against redox potentials in melts: under 80% of pairs were in order, and changes were worse than predicting none. A melt compensates each charge and these cells don't, and the errors follow the defect's charge, by about 1 eV for each unit.", "definitions": "A level is the Fermi level at which two relaxed charges are equal in energy, whatever barrier lies between them. A vertical level keeps the atoms of its first charge, and has no attraction between electron and hole. Each method's edges are its own highest filled and lowest empty levels of the same cell with nothing added. They can be tail states, and they and the film's own traps can lie on the miscoordinated atoms that a fast quench leaves. U is the level at which a charge gains an electron less that at which it loses one. It is given only at sites where every carrier is on or beside the defect, so its mean needn't be the difference of the mean levels. A carrier counts as spread if under about half of it lies in a sphere of 15 atoms' volume. So small a cell can't hold a shallow, hydrogen-like state. A state with no unpaired electron is spin-restricted. Each method has its own state of each charge, which is the lowest that it found, except that one with a spread carrier has to be 0.7 eV lower to count, and one with a carrier trapped elsewhere 0.5 eV. Charges that weren't tried can be lower, as the film itself can trap further carriers. A bond is any contact within 0.45 Å of the covalent radii's sum that no third atom bridges at over 80°. Formation energies have the Fermi level at the method's own valence edge, and exchange atoms with Cl₂ molecules and O₂ molecules. They leave out what the glass itself gained, where undoing the defect shows a gain. An atom's spin or share is that in its Voronoi cell.", "charges_tried": ["+1", "0", "−1"], "site": "5 of 6", "place_angstrom": [10.39, 9.83, 8.73], "bonds_of_the_O_that_was_there_in_r2scan": "Al at 1.81, Al at 1.84, Hf at 2.03 Å", "the_host_cells_atoms_by_number_of_bonds_in_r2scan": {"Al": {"4": 15, "5": 12, "6": 1}, "Hf": {"5": 1, "6": 10, "7": 3}, "O": {"2": 6, "3": 56, "4": 8}}, "structure_before_relaxing_made_from_the_r2scan_host": {"lattice_angstrom": [[10.618, 0.159, -0.004], [0.159, 11.308, 0.23], [-0.005, 0.229, 10.898]], "positions_angstrom": {"Al1": [0.99, 9.96, 5.15], "Al2": [2.52, 11.26, 3.13], "Al3": [4.6, 9.72, 4.42], "Al4": [9.24, 10.96, 9.61], "Al5": [4.25, 2.27, 3.97], "Al6": [3.45, 5.4, 7.94], "Al7": [0.37, 10.29, 1.71], "Al8": [7.95, 9.86, 1.03], "Al9": [1.33, 5.86, 6.26], "Al10": [2.02, 4.98, 10.68], "Al11": [8.77, 0.58, 6.3], "Al12": [4.76, 6.37, 10.6], "Al13": [8.96, 1.45, 0.62], "Al14": [5.3, 5.09, 2.77], "Al15": [1.32, 0.73, 10.4], "Al16": [6.18, 1.04, 2.01], "Al17": [0.28, 8.64, 10.12], "Al18": [4.34, 3.21, 1.13], "Al19": [1.11, 1.17, 5.49], "Al20": [1.08, 3.37, 8.15], "Al21": [9.32, 8.65, 3.55], "Al22": [3.36, 9.65, 9.55], "Al23": [10.14, 5.83, 8.77], "Al24": [3.46, 7.29, 4.1], "Al25": [6.49, 0.38, 4.96], "Al26": [2.28, 7.64, 0.85], "Al27": [2.99, 8.5, 6.92], "Al28": [2.62, 1.19, 8.22], "Hf29": [7.99, 7.47, 10.2], "Hf30": [9.93, 8.75, 7.07], "Hf31": [6.82, 5.94, 7.63], "Hf32": [9.13, 1.92, 3.62], "Hf33": [6.51, 9.34, 7.4], "Hf34": [1.32, 2.82, 2.35], "Hf35": [6.52, 7.05, 4.59], "Hf36": [5.72, 0.67, 9.84], "Hf37": [5.57, 2.73, 7.17], "Hf38": [8.48, 2.88, 8.6], "Hf39": [5.12, 9.12, 1.51], "Hf40": [1.18, 5.87, 3.1], "Hf41": [9.1, 4.32, 5.71], "Hf42": [8.8, 5.41, 2.33], "O43": [9.84, 7.03, 2.91], "O44": [-0.4, 8.75, 5.03], "O45": [10.76, 5.18, 5.09], "O46": [4.16, 9.29, 8.01], "O47": [4.97, 4.94, 0.99], "O48": [6.89, 5.74, 3.03], "O49": [3.45, 5.52, 9.72], "O50": [10.42, 11.64, 10.9], "O51": [6.49, 10.65, 1.79], "O52": [8.18, 5.79, 0.59], "O53": [8.33, 10.14, 6.82], "O54": [2.52, 7.51, 2.63], "O55": [5.89, 7.5, 6.52], "O56": [1.64, 2.17, 9.41], "O57": [6.76, 1.24, 6.45], "O58": [10.59, 6.75, 7.27], "O59": [5.05, 4.78, 7.62], "O60": [10.23, 1.65, 1.87], "O61": [4.64, 5.96, 4.13], "O62": [2.31, 4.28, 3.22], "O63": [3.49, 8.68, 5.24], "O64": [6.07, 6.77, 9.51], "O65": [2.81, 6.82, 7.22], "O66": [4.97, 3.37, 2.82], "O67": [10.62, 11.42, 5.97], "O68": [7.7, 8.43, 4.06], "O69": [5.77, 10.23, 5.6], "O70": [8.99, 0.97, 8.14], "O71": [7.84, 5.96, 5.76], "O72": [7.95, 7.96, 8.06], "O73": [8.13, 0.37, 4.42], "O74": [9.1, 2.97, 10.39], "O75": [4.14, 7.57, 0.55], "O76": [0.83, 8.78, 0.91], "O77": [2.26, -0.05, 4.84], "O78": [2.14, 8.4, 9.92], "O79": [8.38, 5.52, 8.87], "O80": [8.55, 3.84, 3.77], "O81": [9.14, 2.3, 5.74], "O82": [1.06, 10.2, 3.36], "O83": [5.16, 8.28, 3.45], "O84": [6.88, 8.38, 0.8], "O85": [0.81, 4.68, 9.48], "O86": [9.29, 9.92, 2.24], "O87": [1.63, 1.9, 6.98], "O88": [1.64, 6.0, 0.91], "O89": [4.33, 1.43, 8.38], "O90": [7.76, 1.75, 1.97], "O91": [5.18, 1.71, 0.68], "O92": [10.57, 4.48, 2.12], "O93": [4.48, 10.43, 10.74], "O94": [1.75, 0.12, 1.15], "O95": [4.0, 10.35, 2.89], "O96": [7.82, 0.41, 10.65], "O97": [10.08, 7.26, 9.83], "O98": [0.55, 2.11, 4.11], "O99": [2.31, 11.07, 9.36], "O100": [10.04, 3.94, 7.63], "O101": [2.12, 4.47, 7.22], "O102": [8.93, 9.39, 10.57], "O103": [7.35, 3.9, 7.08], "O104": [2.63, 3.32, 0.68], "O105": [5.53, 1.03, 3.66], "O106": [4.38, 2.61, 5.63], "O107": [2.01, 6.57, 4.81], "O108": [2.95, 1.66, 2.95], "O109": [6.58, 10.49, 9.0], "O110": [6.56, 2.34, 9.05], "O111": [1.36, 9.09, 6.71], "Cl112": [10.39, 9.83, 8.73]}}, "gap_in_hse06_ev": 5.74, "gap_in_r2scan_ev": 4.64, "levels": [{"charges": "+1/0", "above_valence_edge_in_hse06_ev": 4.43, "below_conduction_edge_in_hse06_ev": 1.31, "above_valence_edge_in_r2scan_ev": 3.54, "notes_on_hse06": ["Here a carrier lies mainly on the film's atoms beyond the defect's first neighbours at charge 0, in a trap that the film has anyway or that the defect made."]}, {"charges": "0/−1", "above_valence_edge_in_hse06_ev": 4.69, "below_conduction_edge_in_hse06_ev": 1.05, "above_valence_edge_in_r2scan_ev": 3.89, "notes_on_hse06": ["Here a carrier lies mainly on the film's atoms beyond the defect's first neighbours at charge 0 and −1, in a trap that the film has anyway or that the defect made."]}], "states_in_hse06": [{"charge": "+1", "unpaired_electrons": 0, "lowest_of_the_charges_tried_at_fermi_levels": "below 4.43 eV", "formation_energy_in_hse06_ev": -0.31, "formation_energy_in_r2scan_ev": 0.46, "correction_included_in_hse06_ev": 0.31, "bonds_of_the_added_Cl": "Al at 2.31, Hf at 2.70 Å", "unpaired_electrons_tried_in_either_method": [0], "starts": {"HSE06": 1, "r²SCAN": 7}, "largest_force_ev_per_angstrom": 0.04, "relaxed_positions_of_atoms_that_moved_over_0.15_angstrom": {"Al2": [2.69, 11.37, 2.84], "Al3": [3.99, 10.16, 4.85], "Al4": [8.56, 10.89, 9.31], "Al5": [4.18, 2.02, 4.03], "Al8": [8.03, 9.95, 0.93], "Al12": [4.74, 6.31, 10.73], "Al13": [9.1, 1.43, 0.58], "Al14": [5.32, 4.98, 2.9], "Al18": [4.17, 3.1, 1.37], "Al19": [1.37, 1.25, 5.39], "Al27": [3.41, 8.38, 6.73], "Hf30": [9.08, 8.06, 6.48], "Hf31": [6.77, 5.89, 7.77], "Hf33": [6.34, 9.4, 7.47], "Hf34": [1.29, 2.99, 2.31], "Hf35": [6.25, 7.17, 4.66], "Hf36": [5.67, 0.77, 9.96], "Hf40": [1.07, 5.98, 3.05], "Hf42": [8.67, 5.37, 2.42], "O43": [9.67, 7.04, 2.92], "O44": [-0.28, 8.66, 4.96], "O47": [4.88, 4.89, 1.15], "O48": [6.89, 5.64, 3.4], "O50": [10.45, 11.65, 11.09], "O51": [6.51, 10.73, 1.66], "O52": [7.95, 5.77, 0.73], "O55": [5.85, 7.47, 6.73], "O60": [10.36, 1.79, 1.86], "O62": [2.26, 4.45, 3.21], "O63": [4.26, 8.31, 5.1], "O64": [6.06, 6.65, 9.63], "O66": [4.99, 3.28, 2.98], "O67": [10.85, 11.49, 5.82], "O68": [7.93, 8.36, 4.69], "O69": [5.55, 10.37, 5.78], "O71": [8.03, 6.2, 6.05], "O72": [7.81, 7.96, 8.15], "O76": [0.74, 8.68, 1.0], "O77": [2.92, 0.54, 4.59], "O82": [1.16, 10.47, 3.36], "O83": [5.79, 8.13, 3.04], "O84": [7.0, 8.51, 0.61], "O90": [7.92, 1.67, 1.98], "O94": [1.92, -0.11, 0.96], "O95": [3.99, 10.17, 3.03], "O98": [0.71, 2.18, 4.09], "O102": [9.07, 9.49, 10.32], "O107": [1.88, 6.73, 4.85], "O108": [3.1, 1.79, 2.51], "O109": [6.78, 10.61, 9.02], "O111": [2.46, 9.62, 5.85], "Cl112": [10.79, 9.5, 8.01]}}, {"charge": "0", "unpaired_electrons": 1, "carriers": "some trapped elsewhere in the film", "lowest_of_the_charges_tried_at_fermi_levels": "above 4.43 eV and below 4.69 eV", "formation_energy_in_hse06_ev": 4.12, "formation_energy_in_r2scan_ev": 4.0, "bonds_of_the_added_Cl": "Al at 2.28, Hf at 2.79 Å", "atoms_with_most_spin": [{"atom": "Hf30", "spin": 0.31, "from_the_added_atom_angstrom": 2.8, "bonds": "O at 2.14, O at 2.14, O at 2.17, O at 2.20, O at 2.25, O at 2.25, Cl at 2.79 Å"}, {"atom": "Hf33", "spin": 0.27, "from_the_added_atom_angstrom": 4.4, "bonds": "O at 2.07, O at 2.13, O at 2.14, O at 2.14, O at 2.19, O at 2.20 Å"}], "unpaired_electrons_tried_in_either_method": [1], "starts": {"HSE06": 3, "r²SCAN": 21}, "largest_force_ev_per_angstrom": 0.022, "relaxed_positions_of_atoms_that_moved_over_0.15_angstrom": {"Al2": [2.69, 11.37, 2.86], "Al3": [3.96, 10.16, 4.89], "Al4": [8.57, 10.93, 9.33], "Al5": [4.19, 2.02, 4.03], "Al12": [4.7, 6.29, 10.76], "Al14": [5.32, 5.0, 2.97], "Al18": [4.17, 3.09, 1.4], "Al19": [1.36, 1.24, 5.39], "Al24": [3.53, 7.21, 3.97], "Al27": [3.43, 8.33, 6.75], "Hf30": [8.91, 8.16, 6.41], "Hf31": [6.72, 5.87, 7.8], "Hf33": [6.33, 9.32, 7.47], "Hf34": [1.29, 2.97, 2.3], "Hf35": [6.24, 7.19, 4.76], "Hf42": [8.69, 5.4, 2.45], "O45": [10.69, 5.28, 5.01], "O47": [4.83, 4.91, 1.2], "O48": [6.9, 5.7, 3.39], "O52": [8.0, 5.71, 0.72], "O55": [5.64, 7.34, 6.84], "O58": [10.41, 6.67, 7.2], "O61": [4.59, 5.84, 4.32], "O63": [4.27, 8.33, 5.13], "O64": [6.07, 6.58, 9.7], "O65": [2.68, 6.89, 7.27], "O66": [5.01, 3.28, 3.0], "O67": [10.83, 11.49, 5.83], "O68": [7.86, 8.38, 4.44], "O69": [5.53, 10.37, 5.81], "O71": [7.9, 6.24, 6.01], "O72": [7.75, 7.91, 8.23], "O77": [2.9, 0.54, 4.6], "O82": [1.17, 10.46, 3.38], "O83": [5.32, 7.83, 3.01], "O84": [7.0, 8.45, 0.74], "O90": [7.9, 1.67, 2.01], "O94": [1.9, -0.07, 0.97], "O95": [3.99, 10.18, 3.06], "O97": [10.01, 7.21, 9.96], "O98": [0.7, 2.18, 4.09], "O102": [9.01, 9.49, 10.36], "O108": [3.11, 1.79, 2.53], "O109": [6.79, 10.62, 9.01], "O111": [2.44, 9.6, 5.88], "Cl112": [10.68, 9.56, 8.05]}}, {"charge": "−1", "unpaired_electrons": 0, "carriers": "some trapped elsewhere in the film", "lowest_of_the_charges_tried_at_fermi_levels": "above 4.69 eV", "formation_energy_in_hse06_ev": 8.82, "formation_energy_in_r2scan_ev": 7.89, "correction_included_in_hse06_ev": 0.02, "bonds_of_the_added_Cl": "Al at 2.27, Hf at 2.88 Å", "trapped_pairs": [{"what": "a pair of electrons", "mainly_on": [{"atom": "Hf30", "share": 0.26, "from_the_added_atom_angstrom": 2.9, "bonds": "O at 2.18, O at 2.19, O at 2.20, O at 2.21, O at 2.21, O at 2.36, Cl at 2.88 Å"}, {"atom": "Hf33", "share": 0.25, "from_the_added_atom_angstrom": 4.6, "bonds": "O at 2.12, O at 2.13, O at 2.15, O at 2.17, O at 2.19, O at 2.29 Å"}, {"atom": "Hf35", "share": 0.14, "from_the_added_atom_angstrom": 6.0, "bonds": "O at 2.03, O at 2.13, O at 2.21, O at 2.22, O at 2.24, O at 2.24, O at 2.29 Å"}]}], "unpaired_electrons_tried_in_either_method": [0, 2], "starts": {"HSE06": 1, "r²SCAN": 28}, "largest_force_ev_per_angstrom": 0.048, "relaxed_positions_of_atoms_that_moved_over_0.15_angstrom": {"Al1": [0.88, 9.9, 5.04], "Al2": [2.71, 11.36, 2.85], "Al3": [3.97, 10.16, 4.9], "Al4": [8.46, 10.78, 9.01], "Al5": [4.2, 2.03, 4.03], "Al8": [8.04, 9.94, 0.84], "Al12": [4.7, 6.27, 10.77], "Al13": [9.08, 1.37, 0.59], "Al14": [5.34, 5.02, 3.0], "Al18": [4.18, 3.11, 1.42], "Al19": [1.37, 1.23, 5.39], "Al24": [3.57, 7.22, 3.97], "Al27": [3.34, 8.31, 6.74], "Hf29": [7.96, 7.34, 10.28], "Hf30": [8.82, 8.18, 6.36], "Hf31": [6.7, 5.83, 7.81], "Hf33": [6.25, 9.19, 7.44], "Hf34": [1.28, 2.97, 2.3], "Hf35": [6.26, 7.25, 4.85], "Hf42": [8.7, 5.41, 2.46], "O44": [-0.34, 8.7, 4.89], "O45": [10.7, 5.27, 4.97], "O47": [4.83, 4.91, 1.23], "O48": [6.92, 5.72, 3.39], "O50": [10.47, 11.65, 11.08], "O52": [8.02, 5.69, 0.73], "O53": [8.28, 10.17, 7.07], "O55": [5.5, 7.22, 6.93], "O58": [10.36, 6.59, 7.16], "O59": [4.95, 4.65, 7.72], "O61": [4.59, 5.84, 4.36], "O63": [4.28, 8.34, 5.17], "O64": [6.07, 6.53, 9.73], "O65": [2.6, 6.87, 7.28], "O66": [5.02, 3.3, 3.02], "O67": [10.83, 11.5, 5.81], "O68": [7.89, 8.36, 4.36], "O69": [5.52, 10.41, 5.82], "O71": [7.86, 6.21, 6.01], "O72": [7.71, 7.86, 8.23], "O77": [2.9, 0.53, 4.59], "O79": [8.39, 5.39, 8.95], "O82": [1.17, 10.46, 3.36], "O83": [5.3, 7.83, 3.04], "O84": [7.03, 8.44, 0.71], "O90": [7.91, 1.62, 2.0], "O94": [1.94, -0.07, 0.97], "O95": [4.01, 10.18, 3.06], "O98": [0.71, 2.18, 4.09], "O102": [9.01, 9.49, 10.23], "O108": [3.12, 1.79, 2.53], "O111": [2.42, 9.6, 5.84], "Cl112": [10.83, 9.45, 7.98]}}]}